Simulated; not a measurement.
{"formula": "C11H14ClN3O", "space_group": "P2_1", "property": "orbital make-up of the electronic states", "method": {"name": "r²SCAN+rVV10, with Löwdin's projections of the states", "program": "our DFT code", "known_error": "In our tests on 61 crystals, our DFT code and VASP agreed within 0.05 eV on a centre and 1 point on a share nine times in ten, but another choice of orbitals often changes a share by 10 to 60% of itself, and typically moves a centre by 0.1 eV, or by 0.3 for an early metal's d and 0.7 for a metal's p."}, "notes": ["Our DFT code projects the states on free atoms' orbitals, made orthogonal by Löwdin's method, and our own script averages over energy, so counts and shares are approximate.", "A shell's centre is the mean energy of the middle 80% of its filled states, over all its element's atoms, and its marks are the means around their 10% and 90% points. Its count includes its share of the bonds, so a formally empty shell has one too.", "What a shell has below the lowest energy that is counted, as in the 2s bands of N, O and F, is left out, so its count can be short.", "Energies are from the valence-band top, and states are counted down to −12 eV. A shell may have gaps between its marks, so its centre is a mean and needn't be a level. Weight in a distant band can pull a mark far out, and the centre too.", "The shares of the highest filled and the lowest empty state are means over any states that are degenerate with them. Those within 0.3 eV can differ, since a flatter band nearby can outweigh that state.", "The rest of the states lies in shells that aren't named, such as most elements' outer s, or in no orbital, as between the atoms.", "The remaining notes are on the crystal's structure and ground state.", "In a crystal of molecules, the gap in r²SCAN+rVV10 was typically 35 to 45% narrower than by G₀W₀ in our tests."], "caution": "The crystal's structure or ground state is in some doubt; see the notes after the results.", "values": {"filled_shells": {"C 2p": {"electrons_per_atom": 2.7, "centre_eV": -5.14, "lower_mark_eV": -9.4, "upper_mark_eV": -1.1}, "H 1s": {"electrons_per_atom": 0.6, "centre_eV": -6.69, "lower_mark_eV": -9.9, "upper_mark_eV": -3.6}, "O 2p": {"electrons_per_atom": 4.7, "centre_eV": -3.6, "lower_mark_eV": -7.2, "upper_mark_eV": -1.3}, "N 2p": {"electrons_per_atom": 3.8, "centre_eV": -6.9, "lower_mark_eV": -10.0, "upper_mark_eV": -1.7}, "Cl 3p": {"electrons_per_atom": 5.7, "centre_eV": -1.58, "lower_mark_eV": -2.2, "upper_mark_eV": -1.2}}, "shares_within_0.3_eV_of_the_valence_band_top_percent": {"C 2p": 82, "N 2p": 15, "H 1s": 2, "the rest": 1}, "shares_within_0.3_eV_of_the_conduction_band_bottom_percent": {"C 2p": 89, "N 2p": 3, "H 1s": 2, "the rest": 6}, "shares_of_the_highest_filled_state_percent": {"C 2p": 81, "N 2p": 16, "H 1s": 1, "the rest": 1}, "shares_of_the_lowest_empty_state_percent": {"C 2p": 90, "N 2p": 3, "H 1s": 1, "the rest": 6}}, "structure": {"cell": {"a": 7.446, "b": 5.2, "c": 14.279, "beta": 102.22}, "sites": [["C", "2a", -0.0148, 0.0183, 0.3361], ["C", "2a", 0.0109, 0.2373, 0.3969], ["C", "2a", 0.1377, 0.8703, 0.3273], ["C", "2a", 0.1838, 0.3124, 0.448], ["C", "2a", 0.2075, 0.5, 0.7049], ["C", "2a", 0.2973, 0.2928, 0.771], ["C", "2a", 0.2891, 0.7032, 0.6684], ["C", "2a", 0.3671, 0.3675, 0.8763], ["C", "2a", 0.3094, 0.9452, 0.3775], ["C", "2a", 0.3326, 0.1633, 0.437], ["C", "2a", 0.5164, 0.5711, 0.89], ["H", "2a", 0.1118, 0.3204, 0.9098], ["H", "2a", 0.1621, 0.6351, 0.8952], ["H", "2a", 0.1218, 0.7015, 0.2816], ["H", "2a", 0.2598, 0.4752, 0.9934], ["H", "2a", 0.1843, 0.9988, 0.5688], ["H", "2a", 0.2016, 0.1332, 0.77], ["H", "2a", 0.2015, 0.4822, 0.493], ["H", "2a", 0.2212, 0.128, 0.123], ["H", "2a", 0.2929, 0.8081, 0.1376], ["H", "2a", 0.4209, 0.1934, 0.9144], ["H", "2a", 0.4162, 0.2133, 0.7473], ["H", "2a", 0.4322, 0.7572, 0.6811], ["H", "2a", 0.4293, 0.834, 0.3708], ["H", "2a", 0.4696, 0.2167, 0.4747], ["O", "2a", 0.4855, 0.7934, 0.9133], ["N", "2a", 0.2156, 0.4586, 0.9205], ["N", "2a", 0.1587, 0.8451, 0.6075], ["N", "2a", 0.3228, -0.0056, 0.1267], ["Cl", "2a", 0.0428, 0.473, 0.1137]], "relaxed_in": "r²SCAN+rVV10", "starting_structure": "a measured one from the Crystallography Open Database"}, "ground_state": {"method": "r²SCAN+rVV10", "program": "our DFT code", "energy_above_hull_meV_per_atom": 136, "magnetic_order": "none"}, "notes_on_the_results": {"notes": ["The remaining notes are on the crystal's structure and ground state.", "The crystal's relaxation moved far from the starting structure.", "Its volume ends 7% smaller than in the measured structure from which it began. The calculation leaves out thermal and zero-point expansion."]}, "run_times": {"this_property": ["Our DFT code, r²SCAN+rVV10 single point with density of states (60 atoms, 60 k-points, 352-point k-mesh for the density of states): 2.4 min on 16 vCPUs (AMD EPYC)."]}}